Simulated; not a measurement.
{"formula": "TaCoNi14", "space_group": "Amm2", "property": "electric field gradients and quadrupole couplings", "method": {"name": "r²SCAN", "program": "our DFT code", "known_error": "In our tests on 74 crystals, none a known magnet or with a U, 83 quadrupole couplings lay typically 10% from the measured ones, but small ones can be far off, and in four salts with nearly degenerate d orbitals Fe's Mössbauer splittings were mostly 1.6 to 3 times too large."}, "notes": ["The gradients are for atoms at rest. Vzz is the tensor's principal value of largest size. A coupling is the size of eQVzz/h, for the isotope's tabulated quadrupole moment Q (Stone, IAEA, INDC(NDS)-0833, 2021). A site's number counts its element's sites in the structure's order.", "Spin–orbit coupling is left out, which can move the gradients at and beside Ta. In our tests it moved some heavy elements' by next to nothing, and Bi's in Bi₂Se₃ by over half.", "The gradients are those of the magnetic state, whose order, uneven filling of the orbitals or slight distortion can give a site a gradient or an asymmetry that the structure's symmetry forbids. Where it makes a site's atoms differ, the largest is given. An NQR line leaves out the hyperfine field of that order, which would split it.", "The remaining notes are on the crystal's structure and ground state.", "r²SCAN puts the magnetic metals Cr, Fe and Co too low in energy beside many of their compounds, so one that has been made can seem unstable, most of all where that element is among its competing phases.", "r²SCAN can give a metal moments that are too large, or that the real one lacks, and can choose the wrong order."], "caution": "Some of these results are doubtful; see the notes after them.", "structure": {"cell": {"a": 8.16, "b": 4.979, "c": 8.631}, "sites": [["Ta", "2a", 0, 0, 0], ["Co", "2a", 0, 0, 0.4991], ["Ni", "2b", 0.5, 0, 0.3323], ["Ni", "2b", 0.5, 0, 0.8312], ["Ni", "4c", 0.2477, 0, 0.6638], ["Ni", "4c", 0.2551, 0, 0.1666], ["Ni", "4d", 0, 0.2477, 0.2502], ["Ni", "4e", 0.5, 0.2493, 0.5827], ["Ni", "8f", 0.2542, 0.2472, 0.4146]], "relaxed_in": "r²SCAN", "starting_structure": "a calculated one from the Alexandria database"}, "values": {"sites": {"Ta": {"Vzz_1e21_V_per_m2": -6.23, "asymmetry": 0.24, "isotope": "181Ta", "quadrupole_coupling_size_MHz": 478, "highest_NQR_line_MHz": 102}, "Co": {"Vzz_1e21_V_per_m2": 1.42, "asymmetry": 0.19, "Vzz_axis": "along a", "isotope": "59Co", "quadrupole_coupling_size_MHz": 14.5, "highest_NQR_line_MHz": 3.09}, "Ni1": {"Vzz_1e21_V_per_m2": 0.85, "asymmetry": 0.68, "isotope": "61Ni", "quadrupole_coupling_size_MHz": 3.31, "highest_NQR_line_MHz": 1.78}, "Ni2": {"Vzz_1e21_V_per_m2": -1.0, "asymmetry": 0.99, "isotope": "61Ni", "quadrupole_coupling_size_MHz": 3.9, "highest_NQR_line_MHz": 2.25}, "Ni3": {"Vzz_1e21_V_per_m2": 1.71, "asymmetry": 0.14, "isotope": "61Ni", "quadrupole_coupling_size_MHz": 6.7, "highest_NQR_line_MHz": 3.36}, "Ni4": {"Vzz_1e21_V_per_m2": 1.92, "asymmetry": 0.18, "isotope": "61Ni", "quadrupole_coupling_size_MHz": 7.52, "highest_NQR_line_MHz": 3.78}, "Ni5": {"Vzz_1e21_V_per_m2": 4.56, "asymmetry": 0.23, "isotope": "61Ni", "quadrupole_coupling_size_MHz": 17.8, "highest_NQR_line_MHz": 9.0}, "Ni6": {"Vzz_1e21_V_per_m2": 0.72, "asymmetry": 0.58, "isotope": "61Ni", "quadrupole_coupling_size_MHz": 2.83, "highest_NQR_line_MHz": 1.49}, "Ni7": {"Vzz_1e21_V_per_m2": -1.4, "asymmetry": 0.49, "isotope": "61Ni", "quadrupole_coupling_size_MHz": 5.47, "highest_NQR_line_MHz": 2.84}}}, "ground_state": {"method": "r²SCAN", "program": "our DFT code", "energy_above_hull_meV_per_atom": 86, "magnetic_order": "ferromagnetic"}, "notes_on_the_results": {"notes": ["By Löwdin's projections, Co's d orbitals hold 7.80 electrons, and dxy + dx²−y² − (dxz + dyz)/2 − dz² is +0.10, with z along the axis of Vzz. These counts move charge from anions to cations, so they compare only between sites with like neighbours, and to about 0.03 electron. A positive imbalance makes Vzz more positive, but uneven p orbitals, which aren't counted, often outweigh it.", "The gradient at Ni1, Ni2, Ni3, Ni4, Ni5, Ni6 and Ni7 is less sure than the known error says. In our repeats of gradients over 0.3 × 10²¹ V/m² that passed our other checks, our DFT code's and VASP's sizes differed by over a quarter at 17 of 48 sites of Ni and 12 of 44 of Ir, against 4% of all others.", "At Ta, Ni1, Ni2, Ni3, Ni4, Ni5, Ni6 and Ni7, a coarser mesh of k-points may change the gradient by up to a quarter, or by 0.04 × 10²¹ V/m² where it is small.", "Where the asymmetry is near 1, Vzz's sign and axis say little."]}, "run_times": {"this_property": ["Our DFT code, r²SCAN single point with electric field gradients, 2 runs (16 atoms, spin-polarised): 3.4 min (480 k-points) and 8.7 min (1,080 k-points) on 16 vCPUs (Intel Xeon).", "Our DFT code, r²SCAN single point (16 atoms, 1,296 k-points, spin-polarised): 11 min on 16 vCPUs (Intel Xeon).", "Together these used 6.1 vCPU-hours."]}}